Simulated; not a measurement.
{"formula": "C15H18N2O4S", "space_group": "P-1", "property": "Bader charges", "method": {"name": "r²SCAN+rVV10, with Bader's analysis of the density", "program": "our DFT code", "known_error": "In our tests on over 100 crystals, our DFT code's and VASP's mean charges of an element differed by 0.01 e in the median, and by about 0.3 e at most, in perchlorates, where our DFT code's match a calculation with all the electrons."}, "notes": ["Sites are numbered by element in the order of the structure's list, and are given only where an element's atoms differ by 0.05 e or more.", "A Bader charge is not an oxidation state: in a salt it's usually smaller, and in an alloy it also counts how the atoms share the space.", "Our own script averages the atoms' charges, and gives any maximum of the density on a bond between two like atoms of a non-metal or metalloid to those atoms.", "The remaining notes are on the crystal's structure and ground state.", "In a crystal of molecules, the gap in r²SCAN+rVV10 was typically 35 to 45% narrower than by G₀W₀ in our tests."], "structure": {"cell": {"a": 8.088, "b": 9.72, "c": 10.288, "alpha": 94.61, "beta": 108.71, "gamma": 107.03}, "sites": [["C", "2i", 0.0085, 0.1233, 0.1744], ["C", "2i", 0.0159, 0.0864, 0.7094], ["C", "2i", 0.1787, 0.99, 0.9056], ["C", "2i", 0.1898, 0.1243, 0.839], ["C", "2i", 0.2273, 0.6383, 0.1483], ["C", "2i", 0.2291, 0.6288, 0.7217], ["C", "2i", 0.2375, 0.642, 0.859], ["C", "2i", 0.2464, 0.5062, 0.6553], ["C", "2i", 0.253, 0.6158, 0.2955], ["C", "2i", 0.2546, 0.5287, 0.932], ["C", "2i", 0.2612, 0.3994, 0.8628], ["C", "2i", 0.2622, 0.393, 0.7265], ["C", "2i", 0.2687, 0.2721, 0.9303], ["C", "2i", 0.3162, 0.0357, 0.8362], ["C", "2i", 0.4164, 0.0934, 0.3216], ["H", "2i", -0.0091, 0.7648, 0.8057], ["H", "2i", 0.0413, 0.1112, 0.6148], ["H", "2i", 0.0736, 0.8558, 0.27], ["H", "2i", 0.1013, 0.1224, 0.1171], ["H", "2i", 0.1209, 0.5982, 0.3103], ["H", "2i", 0.2304, 1.004, 0.0183], ["H", "2i", 0.3533, 0.7168, 0.3662], ["H", "2i", 0.2115, 0.7173, 0.6669], ["H", "2i", 0.2339, 0.7401, 0.9127], ["H", "2i", 0.2493, 0.4981, 0.5505], ["H", "2i", 0.2795, 0.2983, 0.6768], ["H", "2i", 0.2905, 0.977, 0.7339], ["H", "2i", 0.3039, 0.4589, 0.1165], ["H", "2i", 0.3021, 0.525, 0.3222], ["H", "2i", 0.3566, 0.9751, 0.2829], ["H", "2i", 0.4189, 0.1538, 0.237], ["H", "2i", 0.4607, 0.0864, 0.9035], ["H", "2i", 0.4446, 0.8807, 0.6012], ["O", "2i", 0.1772, 0.739, 0.1044], ["O", "2i", 0.3077, 0.0868, 0.534], ["O", "2i", 0.3304, 0.3061, 0.4226], ["O", "2i", 0.3356, 0.2851, 0.0583], ["N", "2i", 0.0672, 0.0747, 0.3091], ["N", "2i", 0.2649, 0.5389, 0.0704], ["S", "2i", 0.2849, 0.1498, 0.4097]], "relaxed_in": "r²SCAN+rVV10", "starting_structure": "a measured one from the Crystallography Open Database"}, "values": {"mean_charges_e": {"C": 0.2, "H": 0.1, "O": -1.31, "N": -1.35, "S": 3.17}, "charges_of_unlike_sites_e": {"C1": 0.33, "C2": 0.32, "C3": -0.03, "C4": -0.06, "C5": 1.5, "C6": -0.03, "C7": -0.01, "C8": -0.01, "C9": -0.06, "C10": 0.41, "C11": -0.03, "C12": -0.05, "C13": 1.0, "C14": -0.07, "C15": -0.22, "H1": 0.06, "H2": 0.07, "H3": 0.05, "H4": 0.05, "H5": 0.06, "H6": 0.08, "H7": 0.05, "H8": 0.04, "H9": 0.11, "H10": 0.09, "H11": 0.09, "H12": 0.08, "H13": 0.5, "H14": 0.07, "H15": 0.1, "H16": 0.12, "H17": 0.07, "H18": 0.08, "O1": -1.25, "O2": -1.4, "O3": -1.39, "O4": -1.2}, "mean_basin_volumes_Å3": {"C": 9.4, "H": 6.0, "O": 18.1, "N": 13.0, "S": 5.5}}, "ground_state": {"method": "r²SCAN+rVV10", "program": "our DFT code", "energy_above_hull_meV_per_atom": 214, "magnetic_order": "none"}, "notes_on_the_results": {"notes": ["The basins leave out 2% of the cell, where the density is under 0.001 electrons per bohr³.", "The remaining notes are on the crystal's structure and ground state.", "Its volume ends 7% smaller than in the measured structure from which it began. The calculation leaves out thermal and zero-point expansion."]}, "run_times": {"this_property": ["Our DFT code, r²SCAN+rVV10 single point with Bader charges (80 atoms, 60 k-points): 75 s on 16 vCPUs (Intel Xeon)."]}}